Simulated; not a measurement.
{"formula": "CsI", "space_group": "Pm-3m", "property": "relaxed structure and ground state", "method": {"name": "PBEsol", "program": "VASP 6.6.1", "in_general": "The crystal is relaxed with density functional theory in VASP, a plane-wave PAW code, using PBEsol, a GGA functional, with spin. DFT starts from a learned potential's guess (PET-MAD or PET-OMat) where that lies near the starting structure, and from the starting structure too where the guess goes far. A few collinear magnetic orders are tried wherever a moment survives, and the relaxation keeps the starting symmetry unless such an order lowers it. All this is at 0 K, for perfectly ordered crystals, without zero-point energy, spin–orbit coupling, a Hubbard U or long-range dispersion forces. VASP gives the energies, forces and stresses, and our own optimiser moves the atoms and the cell, with the stress corrected for the finite cutoff.", "caveats": ["Spin–orbit coupling, which is left out, may narrow this gap. In our tests on 207 iodides, pooled over methods from PBE and r²SCAN to hybrids and G₀W₀, it took 0.2 eV off the gap in the median, and up to 0.5."]}, "values": {"volume_Å3_per_atom": 45.8, "density_g_per_cm3": 4.71, "formation_energy_eV_per_atom": -1.544, "band_gap_eV": 3.84, "least_direct_gap_eV": 3.92, "magnetic_order": "none"}, "structure": {"cell": {"a": 4.508}, "sites": [["Cs", "1a", 0, 0, 0], ["I", "1b", 0.5, 0.5, 0.5]], "relaxed_in": "PBEsol", "starting_structure": "a measured one from the Crystallography Open Database", "before_relaxation": {"space_group": "Pm-3m", "cell": {"a": 4.567}, "sites": [["Cs", "1a", 0, 0, 0], ["I", "1b", 0.5, 0.5, 0.5]]}}, "measured": ["Measured at an unlisted temperature: a = 4.567 Å (Wyckoff, Crystal Structures, volume 1, 1963; COD 9008790). The relaxed volume is 3.8% smaller."], "notes_on_the_results": {"notes": ["Relaxed CsI: space group Pm-3m, 2 atoms in the primitive cell, 45.80 Å³ per atom, 4.71 g/cm³", "Neighbours: Cs has 8 I at 3.90 Å [CsI₈ cube]. I has 8 Cs at 3.90 Å.", "Formation energy: −1.544 eV per atom, from bcc Cs (space group Im-3m) and solid I₂ (space group Cmce).", "Magnetism: no moments survive from a start with parallel spins.", "Band gap (PBEsol): 3.84 eV, indirect, from M to Γ. The least direct gap is 3.92 eV, at Γ. Spin–orbit coupling, which is left out, may narrow this gap. In our tests on 207 iodides, pooled over methods from PBE and r²SCAN to hybrids and G₀W₀, it took 0.2 eV off the gap in the median, and up to 0.5."]}, "run_times": {"this_calculation": ["VASP, PBEsol single point (2 atoms, 54 k-points, spin-polarised, light settings): 10 s on 16 vCPUs (Intel Xeon).", "The learned potential PET-OMat, finite-difference Hessian to precondition DFT's relaxation, 2 runs (2 atoms): 7 to 9 s each on 4 vCPUs.", "VASP, PBEsol relaxation, 2 runs (2 atoms): 17 s (256 k-points, 3 steps) and 35 s (54 k-points, 4 steps) on 16 vCPUs.", "VASP, PBEsol single point with band energies (2 atoms, 5×5×5 k-mesh, bands at 71 k-points): 21 s on 16 vCPUs (AMD EPYC).", "Together these used 23 vCPU-minutes."]}}